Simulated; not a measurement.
{"material": "amorphous Al₈₂Sr₁₃Zr₅ oxide", "nominal_atomic_percent": {"Al": 33.33, "O": 59.35, "Sr": 5.28, "Zr": 2.03}, "how_its_cells_were_made": "The learned potential PET-MAD-S 1.6 cooled 6 melts of about 102 atoms (starting temperature 3300 to 3500 K) at 72 to 78 K/ps, with its pressure corrected to DFT's, to 45% of their starting temperature, and then to 300 K in a few ps. VASP, in r²SCAN+rVV10 without spin, then relaxed each glass's atoms and volume at 0 K. Springs kept the hot anions from pairing. So fast a quench leaves more disorder than a real glass has, and the composition may really crystallise or unmix.", "cell": "Number 2 of 6. One cell's values scatter about the glass's.", "atoms_in_the_cell": {"Al": 34, "O": 61, "Sr": 6, "Zr": 2}, "structure": {"method": "A learned potential's quench, last relaxed in r²SCAN+rVV10 by our DFT code.", "cubic_cell_side_angstrom": 10.736, "positions_angstrom": {"Al": [[7.18, 8.8, 0.59], [9.01, 3.91, 6.75], [9.33, 8.8, 4.9], [2.76, 10.24, 1.05], [4.16, 0.64, 4.74], [3.58, 3.77, 7.97], [4.54, 8.95, 2.76], [5.73, 5.53, 6.58], [0.77, 1.25, 1.54], [3.06, 2.06, 0.07], [8.3, 1.82, 2.16], [7.05, 4.62, 0.74], [3.53, 6.35, 4.54], [7.06, 9.99, 3.62], [7.25, 9.51, 6.31], [10.31, 10.42, 7.35], [5.77, 8.03, 8.61], [1.0, 0.29, 4.73], [0.85, 2.26, 6.81], [1.69, 7.78, 2.69], [0.99, 7.86, 5.65], [7.43, 0.7, 9.37], [6.09, 2.29, 6.88], [3.21, 6.83, 7.67], [1.17, 0.19, 9.66], [10.13, 9.9, 2.04], [7.87, 6.24, 9.01], [9.76, 5.83, 4.24], [9.48, 9.12, 9.56], [5.69, 2.63, 9.85], [2.72, 3.19, 4.9], [10.49, 3.3, 3.8], [8.6, 1.43, 5.29], [5.75, 0.39, 1.06]], "O": [[0.85, 10.2, 0.68], [8.97, 9.35, 6.61], [1.13, 1.87, 10.44], [8.9, 10.71, 8.78], [1.06, 0.82, 7.87], [10.17, 1.01, 6.04], [0.42, 4.98, 10.69], [10.11, 7.19, 5.27], [3.8, 2.16, 4.03], [2.62, 0.11, 5.39], [0.37, 9.48, 5.46], [4.95, 1.81, 0.53], [7.49, 2.2, 10.24], [6.17, 9.4, 7.63], [3.15, 4.7, 4.13], [9.6, 4.33, 5.16], [5.25, 3.89, 7.16], [2.19, 6.49, 1.62], [4.58, 9.85, 1.2], [0.45, 2.89, 2.19], [2.51, 3.15, 6.71], [6.58, 8.65, 2.27], [4.04, 7.93, 8.72], [2.77, 9.1, 2.46], [0.52, 0.26, 3.09], [9.58, 0.94, 1.3], [6.39, 6.52, 7.89], [0.3, 9.5, 8.84], [2.05, 7.3, 4.39], [10.47, 3.36, 7.6], [3.84, 2.58, 9.19], [5.14, 10.12, 3.94], [7.62, 3.4, 1.84], [8.56, 5.14, 7.82], [8.56, 6.39, 3.13], [6.09, 5.67, 1.84], [6.09, 1.46, 8.44], [6.58, 7.63, 10.14], [5.03, 1.21, 6.12], [2.92, 0.02, 10.02], [0.2, 5.06, 3.21], [9.17, 7.47, 9.1], [6.72, 10.33, 10.54], [8.26, 5.34, 10.5], [1.65, 7.33, 7.14], [7.31, 8.42, 4.87], [4.16, 6.39, 6.23], [7.36, 0.21, 5.22], [3.15, 3.77, 0.86], [4.59, 7.32, 3.52], [9.04, 2.16, 3.78], [1.03, 2.5, 4.87], [8.96, 9.02, 0.56], [2.62, 1.17, 1.61], [3.03, 5.33, 8.55], [6.39, 5.44, 4.98], [7.8, 2.61, 6.42], [6.9, 0.69, 2.4], [0.06, 8.27, 2.54], [5.76, 4.31, 10.3], [8.89, 9.77, 3.44]], "Sr": [[5.0, 3.42, 2.53], [9.79, 6.69, 1.05], [0.23, 5.81, 8.4], [4.21, 6.09, 0.06], [9.73, 3.04, 10.14], [3.83, 10.69, 7.82]], "Zr": [[6.66, 6.71, 3.5], [1.48, 4.58, 1.53]]}}, "density": {"method": "The volume that VASP's r²SCAN+rVV10 gave after the learned potential's quench.", "known_error": "It was 4% from the measured density (root mean square) in 45 oxide glasses and dense films.", "g_per_cm3": 3.49}, "thermal_conductivity": {"method": "Calculated by the harmonic theory of Allen and Feldman, in r²SCAN+rVV10 without spin, by our plane-wave PAW DFT code. That relaxed the cell's atoms again at its volume, to 0.003 eV/Å, and found its force constants by perturbation theory, at 500 eV and Γ. They were interpolated to 4×4×4 wavevectors, with the long-ranged forces of the Born charges. A mode's diffusivity sums its couplings to the others by the heat flux, and we gave that sum's delta function a Gaussian's standard deviation of 1.3 meV, which is four spacings of the lower half of the modes. The modes have Bose–Einstein statistics, and the structure is frozen at every temperature. Anharmonicity, the long free paths of sound waves, any electrons' heat and a film's interfaces are left out.", "known_error": "It usually reads low, and it failed its check on films. For about 55 bulk oxide glasses at room temperature, it gave a median 0.8 of the measured value, and 0.65 to 1.1 for eight in ten. About a quarter of those were measured as diffusivities, which we multiplied by our own heat capacities. For 19 oxide and nitride films the median was 0.8 too, but that range was 0.5 to 1.6, and it predicted the changes between one laboratory's films no better than assuming none. In–Zn and In–Ga–Zn oxides read 0.45 to 0.75, and no oxide of Hf or Zr could be checked. Other temperatures are nearly unchecked, and the cold values can be much lower still, as Si₃N₄'s was at 100 K.", "at_300_k_w_per_m_k": 1.16, "along_x_y_and_z_at_300_k_w_per_m_k": [1.21, 1.15, 1.1], "by_temperature_w_per_m_k": {"100 K": 0.481, "150 K": 0.731, "200 K": 0.919, "250 K": 1.06, "300 K": 1.16, "400 K": 1.28, "500 K": 1.36, "600 K": 1.4}}, "dielectric_response": {"method": "Perturbation theory in r²SCAN+rVV10 by our DFT code, on a shifted 2×2×2 mesh, with the ions' part from the harmonic modes at Γ. One soft mode can dominate that part in a cell.", "known_error": "These weren't themselves checked against measurements. In 356 oxide cells both constants were a median 2% above those of a method in VASP, whose static constant erred by about 25% against measured oxides. That one was 1.6 to 1.8 times too high for five of nine films with much La or Zr, and only 0.4 to 0.6 of the four highest measured constants, those of Nb₂O₅, SrTa₂O₆, LaLuO₃ and a bismuth borate.", "electronic_dielectric_constant": 2.89, "static_dielectric_constant": 9.62, "mean_born_charges_e": {"Al": 2.71, "O": -1.9, "Sr": 2.45, "Zr": 4.33}}, "run_times": ["r²SCAN+rVV10 relaxation, perturbation theory with a field and Allen–Feldman sums in our DFT code (103 atoms): 378 s on 16 vCPUs (AMD EPYC)."]}